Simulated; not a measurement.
{"formula": "Li2PaSbO6", "space_group": "R-3", "property": "refractive index and optical absorption", "method": {"name": "r²SCAN by independent particles, moved to HSE06's gap, without excitons, local fields, phonons or spin–orbit coupling", "program": "dft", "known_error": "In our tests on 54 crystals with direct gaps over 1.2 eV, it missed the refractive index measured below the gap by 3% on average, while Abbe numbers were about a quarter too high, and absorption near the edge was often only half the measured."}, "notes": ["If p, d or f levels of Pa and Sb form a band edge, spin–orbit coupling mixes them, which can brighten a weak or forbidden transition, though not one that parity forbids. r²SCAN misplaces the f levels of Pa, so the transitions from or to them are unreliable.", "The onsets share the error of HSE06's gap. In our three tests on gaps that end in an empty f level, HSE06 without spin–orbit coupling lay 0 to 1.1 eV above the measured optical gap.", "Coordinates of k are in the reciprocal axes of the conventional cell.", "The remaining notes are on the crystal's structure and ground state.", "Few compounds of Pa have been made, so a missing competing phase is likelier than usual.", "Where empty 5f levels set the gap, that in r²SCAN can be far narrower than a hybrid functional's, and we haven't tested it against measurement.", "With spin–orbit coupling a gap in r²SCAN is usually too narrow, so it needn't be nearer the real one than the gap without."], "caution": "Some of these results are doubtful; see the notes after them.", "structure": {"cell": {"a": 5.217, "c": 15.005}, "sites": [["Li", "6c", 0, 0, 0.2091], ["Pa", "3a", 0, 0, 0], ["Sb", "3b", 0, 0, 0.5], ["O", "18f", 0.0075, 0.3673, 0.2419]], "relaxed_in": "r²SCAN", "starting_structure": "a calculated one from the Alexandria database"}, "values": {"refractive_index_at_long_wavelengths": 1.92, "electronic_permittivity": 3.68, "refractive_index_at_589_nm": 1.95, "refractive_index_at_589_nm_by_polarisation": {"across c": 1.93, "along c": 1.99}, "birefringence_at_long_wavelengths": 0.06, "birefringence_at_589_nm": 0.064, "abbe_number": 41, "onset_of_direct_absorption_at_1_per_μm_eV": 5.29, "onset_above_band_gap_eV": 0.44, "onset_of_direct_absorption_at_10_per_μm_eV": 5.81, "direct_absorption_at_589_nm_per_μm": 0, "efficiency_of_an_ideal_solar_cell_0.5_μm_thick_by_direct_absorption_percent": 0.0}, "ground_state": {"method": "r²SCAN", "program": "dft", "energy_above_hull_meV_per_atom": 19, "magnetic_order": "none"}, "notes_on_the_results": {"notes": ["Every transition is moved up by 1.52 eV, which makes the least direct gap 5.04 eV, as in HSE06. The band gap in HSE06 is 4.85 eV, and without phonons nothing is absorbed between the two.", "The transition across r²SCAN's least direct gap, at the zone-boundary point k = (0.5, 0, 0.5), is forbidden or nearly so: its Kane energy 2|p|²/m is under 0.01 eV. No transition at that point up to 3.0 eV higher has a mean Kane energy of 1 eV.", "The polarisations' onsets lie close together: their spread, from where one reaches 1 per μm to where all do, is 0.08 eV.", "Up to 12 eV, the mean ε₂, smoothed by 0.1 eV, has peaks of 3.9 at 8.3 eV and 4.5 at 10.5 eV.", "Spin–orbit coupling, which is left out, narrows the least direct gap by 0.13 eV, and may move the onsets by as much."]}, "run_times": {"this_property": ["HSE06 single point with band energies (10 atoms, 50 k-points, bands at 4 k-points): 41 s on 16 vCPUs (Intel Xeon).", "r²SCAN single point with independent-particle optics (10 atoms, 162 k-points, 81-point k-mesh for the optics, 75 bands, k·p interpolation between the k-points): 39 s on 4 vCPUs (Intel Xeon).", "r²SCAN single point with independent-particle optics (10 atoms, 162 k-points, 1 k-point for the optics, 29 empty bands): 13 s on 4 vCPUs (Intel Xeon).", "Together these used 14 vCPU-minutes."]}}